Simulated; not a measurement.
{"formula": "CaSiTeO6", "space_group": "P-31c", "property": "effective masses", "method": {"name": "r²SCAN without spin–orbit coupling or phonons, as the bare bands' conductivity masses, averaged over each edge's carriers at 300 K", "program": "The DFT code and BoltzTraP2 26.3.1", "known_error": "We have no test on bands as narrow as its holes', whose masses depend strongly on the functional, and whose real carriers often hop as small polarons, while in our tests the electrons' masses of 12 semiconductors were 8% off HSE06's."}, "notes": ["A carrier's mass is the harmonic mean over directions.", "The distance to the next band is the least at one k-point, among the states within 0.1 eV of the edge.", "Coordinates of k are in the reciprocal axes of the conventional cell.", "The remaining notes are on the crystal's structure and ground state.", "The gap in r²SCAN is typically 20 to 30% too narrow, by our tests."], "structure": {"cell": {"a": 4.922, "c": 10.139}, "sites": [["Ca", "2b", 0, 0, 0], ["Si", "2c", "1/3", "2/3", 0.25], ["Te", "2d", "2/3", "1/3", 0.25], ["O", "12i", 0.0193, 0.385, 0.1482]], "relaxed_in": "r²SCAN", "starting_structure": "a calculated one from the Alexandria database"}, "values": {"electron_mass_mₑ": 0.62, "electron_masses_by_direction_mₑ": {"in the ab plane": 0.51, "along c": 1.1}, "electron_density_of_states_mass_mₑ": 0.63, "effective_density_of_conduction_states_at_300_K_per_cm3": 1.3e+19, "conduction_bottom_at": "Γ", "distance_to_the_next_conduction_band_eV": 0.29, "hole_mass_mₑ": 6.7, "hole_masses_by_direction_mₑ": {"in the ab plane": 8.7, "along c": 4.5}, "hole_density_of_states_mass_mₑ": 14, "effective_density_of_valence_states_at_300_K_per_cm3": 1.3e+21, "valence_top_at": "near k = (0.33, 0.33, 0.46)", "distance_to_the_next_valence_band_eV": 0.0}, "ground_state": {"method": "r²SCAN", "program": "dft", "energy_above_hull_meV_per_atom": 8, "magnetic_order": "none"}, "run_times": {"this_property": ["r²SCAN single point with band energies, 2 runs (18 atoms, 48 k-points): 7 s (bands at 1 k-point) and 18 s (bands at 43 k-points) on 4 vCPUs (AMD EPYC).", "r²SCAN single point with band energies, 4 runs (18 atoms, 48 k-points): from 13 s to 22 s (both of those: bands at 320 k-points) on 16 vCPUs (AMD EPYC), summing to 76 s.", "BoltzTraP2, band interpolation and Boltzmann transport (18 atoms, 8 bands, 522 irreducible k-points): 7 s on 4 vCPUs (AMD EPYC).", "Together these used 22 vCPU-minutes."]}}